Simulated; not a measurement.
{"formula": "Ba6Te5S", "space_group": "C2/m", "property": "relaxed structure and formation energy", "method": {"name": "r²SCAN+rVV10", "program": "dft", "known_error": "On compounds with a large volume per atom in our tests, it missed measured formation enthalpies by 0.06 eV per atom and volumes by 1.7% on average. Its competing phases and elements may have used one too. Put on one zero, their energies agreed within 0.13 meV per atom in nine of ten, but about one magnetic run in fifty ended in another state."}, "notes": ["A learned potential took the relaxation's first steps, and DFT finished it. No distortion of lower symmetry was looked for, except any that an order of spins or orbitals brings, so the crystal may be unstable against one.", "The values with spin–orbit coupling rest on a further run, with no atom moved. All the others leave it out.", "The hull is built from a list of measured and predicted phases of these elements, in the same method. Most of those were relaxed by a learned potential and then loosely by DFT, which in a few left the potential's cell as it was.", "A label such as Ba1 counts that element's sites, in the structure's order.", "The formation energy is relative to bcc Ba, trigonal Te and orthorhombic S₈.", "Our list of phases has no other structure of this formula, so none was compared.", "The gap in r²SCAN+rVV10 is typically 20 to 30% too narrow, by our tests.", "With spin–orbit coupling a gap in r²SCAN+rVV10 is usually too narrow, so it needn't be nearer the real one than the gap without."], "values": {"formation_energy_eV_per_atom": -2.147, "energy_above_hull_meV_per_atom": 23, "cohesive_energy_eV_per_atom": 4.56, "band_gap_eV": 1.92, "gap_is_direct": false, "least_direct_gap_eV": 2.22, "density_g_per_cm3": 5.0, "volume_Å3_per_atom": 41.31, "magnetic_order": "none", "formation_energy_with_spin_orbit_eV_per_atom": -2.142, "band_gap_with_spin_orbit_eV": 1.68, "least_direct_gap_with_spin_orbit_eV": 2.03, "dimensions_of_bonding": 3, "is_polar": false, "nearest_neighbours_Å": {"Ba–S": 3.31, "Ba–Te": 3.45}, "neighbours": {"Ba1": "1 S at 3.31 Å and 5 Te (2 at 3.47, 2 at 3.48 and 1 at 3.60 Å) [BaSTe₅ octahedron]", "Ba2": "1 S at 3.32 Å and 5 Te at 3.45 to 3.56 Å [BaSTe₅ octahedron]", "Te1": "6 Ba (4 at 3.45 and 2 at 3.60 Å)", "Te2": "6 Ba (2 at 3.45, 2 at 3.48 and 2 at 3.56 Å)", "Te3": "6 Ba (4 at 3.47 and 2 at 3.48 Å)", "S": "6 Ba (2 at 3.31 and 4 at 3.32 Å)"}, "lowest_mixture_of_other_formulas": [{"formula": "BaTe", "space_group": "Fm-3m", "share_of_atoms": 0.833, "formation_energy_eV_per_atom": -2.114, "structure_is_from": "the Materials Project"}, {"formula": "BaS", "space_group": "Fm-3m", "share_of_atoms": 0.167, "formation_energy_eV_per_atom": -2.448, "structure_is_from": "the Materials Project"}], "energy_above_that_mixture_meV_per_atom": 23}, "structure": {"cell": {"a": 8.474, "b": 14.668, "c": 8.464, "beta": 109.52}, "sites": [["Ba", "4i", 0.263, 0, 0.7421], ["Ba", "8j", 0.2398, 0.3408, 0.7417], ["Te", "2a", 0, 0, 0], ["Te", "4g", 0, 0.3294, 0], ["Te", "4h", 0, 0.1662, 0.5], ["S", "2d", 0, 0.5, 0.5]], "relaxed_in": "r²SCAN+rVV10", "before_relaxation": {"source": "a calculated one from the Alexandria database", "space_group": "C2/m", "cell": {"a": 8.564, "b": 14.823, "c": 8.551, "beta": 109.53}, "sites": [["Ba", "4i", 0.2629, 0, 0.7417], ["Ba", "8j", 0.24, 0.3407, 0.7421], ["Te", "2a", 0, 0, 0], ["Te", "4g", 0, 0.33, 0], ["Te", "4h", 0, 0.1663, 0.5], ["S", "2d", 0, 0.5, 0.5]]}}, "notes_on_the_results": {"notes": ["Through its 5 Te and 1 S, each Ba shares edges with 12 Ba, and corners with 6 Ba (Ba–S/Te–Ba 174 to 180°).", "The relaxed crystal is itself among the listed phases, one from Alexandria.", "No moments survive from a start with parallel spins.", "The band gap is indirect, from Γ to the zone-boundary point k = (0.5, 0.5, −0.5). The least direct gap lies at the zone-boundary point k = (0, 1, 0). Here k is in the reciprocal axes of the conventional cell."]}, "run_times": {"relaxation_and_ground_state": ["The learned potential PET-MAD, first guess at the structure, which DFT may not use (12 atoms): 12 s on 4 vCPUs (AMD EPYC).", "r²SCAN+rVV10 single point, 2 runs (12 atoms): 11 s (18 k-points) and 27 s (3×3×3 k-mesh, spin-polarised) on 4 vCPUs (AMD EPYC).", "r²SCAN+rVV10 relaxation, 2 runs (12 atoms): 10 s (3×3×3 k-mesh, 5 steps) and 12 s (100 k-points, 2 steps) on 16 vCPUs (AMD EPYC).", "r²SCAN+rVV10 single point with band energies, 3 runs (12 atoms, 3×3×3 k-mesh): from 9 s (bands at 34 k-points) to 19 s (bands at 75 k-points) on 16 vCPUs (AMD EPYC), summing to 38 s.", "r²SCAN+rVV10+SOC single point with band energies, 2 runs (12 atoms, 18 k-points): 14 s (bands at 11 k-points) and 20 s (with a search for the band edges over many further k-points) on 16 vCPUs (AMD EPYC).", "Together these used 28 vCPU-minutes."]}}